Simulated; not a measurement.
{"formula": "Y2CoGa", "space_group": "P2_1/m", "property": "electric field gradients and quadrupole couplings", "method": {"name": "r²SCAN", "program": "dft", "known_error": "In our tests on 74 crystals, none a known magnet or with a U, 83 quadrupole couplings lay typically 10% from the measured ones, but small ones can be far off, and in four salts with nearly degenerate d orbitals Fe's Mössbauer splittings were mostly 1.6 to 3 times too large."}, "notes": ["The gradients are for atoms at rest. Vzz is the tensor's principal value of largest size. A coupling is the size of eQVzz/h, for the isotope's tabulated quadrupole moment Q (Stone, IAEA, INDC(NDS)-0833, 2021). A site's number counts its element's sites in the structure's order.", "The gradients are those of the magnetic state, whose order, uneven filling of the orbitals or slight distortion can give a site a gradient or an asymmetry that the structure's symmetry forbids. Where it makes a site's atoms differ, the largest is given. An NQR line leaves out the hyperfine field of that order, which would split it.", "The remaining notes are on the crystal's structure and ground state.", "r²SCAN puts the magnetic metals Cr, Fe and Co too low in energy beside many of their compounds, so one that has been made can seem unstable, most of all where that element is among its competing phases.", "r²SCAN can give a metal moments that are too large, or that the real one lacks, and can choose the wrong order."], "caution": "Some of these results are doubtful; see the notes after them.", "structure": {"cell": {"a": 5.969, "b": 3.744, "c": 8.479, "beta": 109.87}, "sites": [["Y", "2e", 0.2008, 0.25, 0.4111], ["Y", "2e", 0.7324, 0.25, 0.9418], ["Co", "2e", 0.1241, 0.25, 0.7892], ["Ga", "2e", 0.653, 0.25, 0.2844]], "relaxed_in": "r²SCAN", "starting_structure": "a calculated one from the Alexandria database"}, "values": {"sites": {"Y1": {"Vzz_1e21_V_per_m2": 1.77, "asymmetry": 0.87}, "Y2": {"Vzz_1e21_V_per_m2": -1.86, "asymmetry": 0.79}, "Co": {"Vzz_1e21_V_per_m2": -6.77, "asymmetry": 0.09, "isotope": "59Co", "quadrupole_coupling_size_MHz": 68.8, "highest_NQR_line_MHz": 14.7}, "Ga": {"Vzz_1e21_V_per_m2": 4.5, "asymmetry": 0.49, "Vzz_axis": "along b", "isotope": "69Ga", "quadrupole_coupling_size_MHz": 18.6, "highest_NQR_line_MHz": 9.65}}}, "ground_state": {"method": "r²SCAN", "program": "dft", "energy_above_hull_meV_per_atom": 113, "magnetic_order": "antiferromagnetic"}, "notes_on_the_results": {"notes": ["By Löwdin's projections, Ga's p orbital along the axis of Vzz holds 0.79 electrons, and the two across it 0.96 each on average. These counts move charge from anions to cations, so they compare only between sites with like neighbours, and to about 0.03 electron. In our tests an imbalance of under 0.2 electron followed the gradient poorly.", "At Y1, Y2 and Co, a coarser mesh of k-points may change the gradient by up to a quarter, or by 0.04 × 10²¹ V/m² where it is small.", "Where the asymmetry is near 1, Vzz's sign and axis say little."]}, "run_times": {"this_property": ["r²SCAN single point with electric field gradients, 2 runs (16 atoms, spin-polarised): 2.2 min (270 k-points) and 4.3 min (540 k-points) on 16 vCPUs (AMD EPYC).", "r²SCAN single point (16 atoms, 270 k-points, spin-polarised): 2.5 min on 16 vCPUs (AMD EPYC).", "Together these used 2.4 vCPU-hours."]}}